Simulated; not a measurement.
{"formula": "KNa2GaO3", "space_group": "Pnma", "property": "lattice thermal conductivity", "of": {"temperature_K": 300}, "method": {"name": "the phonons' Boltzmann equation with three-phonon, four-phonon and isotope scattering, and wave-like tunnelling between branches, on forces from r²SCAN", "program": "The DFT code, phono3py 4.13 and FourPhonon 1.3, with our own scripts for the force constants", "known_error": "In our test of r²SCAN near 300 K on 7 crystals with such strongly damped phonons, it was typically a factor of 1.4 from the measured value, and mostly too low."}, "notes": ["K and Na are ordered here on sites with like surroundings, over which a real sample may mix them at random. The conductivity is the ordered model's. Scattering by disorder is left out, so the disordered alloy's may be several times lower, above all where it mixes unlike masses.", "The conductivity is a mean over directions, for the perfect lattice as it is at 0 K, whether or not that survives to this temperature.", "The force constants were fitted to the forces in 50 randomly displaced supercells, with Born charges found by perturbation theory with r²SCAN.", "The strongest bonds set the cubic forces' share, which says little of a loosely held atom.", "The carriers' medians are weighted by the heat that each mode carries, and that of the free path needn't be the product of the other two. These medians follow whichever modes still carry the heat, so more scattering can raise them.", "Branches are counted from the lowest at each wavevector.", "The phonons' mesh has 245 wavevectors, and a listed mode's share of the heat is that of all its equivalent wavevectors together. The modes nearest Γ also stand for the longer waves that the mesh misses, so their shares, and those of the lowest frequencies, depend on the mesh. The four-phonon rates are sampled at random, so the lifetime and share of a mode that is scattered mostly that way can be far off.", "Tunnelling between branches is in the conductivity, and is left out of the shares of the heat and of the medians.", "An element's sites are numbered in the order in which the structure lists them.", "Wavevectors q are in the reciprocal axes of the conventional cell.", "The remaining notes are on the crystal's structure and ground state.", "The gap in r²SCAN is typically 20 to 30% too narrow, by our tests."], "caution": "Some of these results are doubtful; see the notes after them.", "values": {"conductivity_W_per_m_K": 1.8, "conductivity_by_axis_W_per_m_K": {"a": 1.6, "b": 2.3, "c": 1.4}, "isotopically_pure_conductivity_W_per_m_K": 1.8, "conductivity_in_100_nm_grains_W_per_m_K": 1.5, "conductivity_by_axis_within_one_100_nm_grain_W_per_m_K": {"a": 1.4, "b": 2.0, "c": 1.2}, "frequency_below_which_heat_is_carried_in_100_nm_grains_cm-1": {"50%": 61, "90%": 294}, "percent_of_heat_by_the_lowest_three_branches_in_100_nm_grains": 51, "lattice_thermal_diffusivity_mm2_per_s": 0.72, "isochoric_heat_capacity_MJ_per_m3_K": 2.43, "heat_carriers": {"median_free_path_nm": 12, "median_speed_km_per_s": 2.9, "median_lifetime_ps": 4.6, "percent_of_heat_capacity_that_carries_half_the_heat": 0.41}, "frequency_below_which_heat_is_carried_cm-1": {"50%": 50, "90%": 267}, "percent_of_heat_by_frequency_cm-1": {"0 to 50": 50, "50 to 100": 23, "100 to 150": 6, "150 to 200": 4, "200 to 250": 5, "250 to 300": 4, "300 to 350": 3, "over 350": 5}, "percent_of_heat_by_branch": {"1": 23, "2": 23, "3": 14, "4": 3, "5": 3, "6": 2, "7 to 84": 31}, "modes_that_carry_the_most_heat": [{"branch": 1, "at": "q = (0, 1/7, 0)", "equivalent_wavevectors": 2, "frequency_cm-1": 26, "speed_km_per_s": 3.3, "lifetime_ps": 38, "percent_of_heat": 6.1}, {"branch": 3, "at": "q = (0, 1/7, 0)", "equivalent_wavevectors": 2, "frequency_cm-1": 46, "speed_km_per_s": 5.5, "lifetime_ps": 10, "percent_of_heat": 4.7}, {"branch": 2, "at": "q = (1/7, 1/7, 1/5)", "equivalent_wavevectors": 8, "frequency_cm-1": 41, "speed_km_per_s": 3.1, "lifetime_ps": 9.5, "percent_of_heat": 3.9}, {"branch": 1, "at": "q = (1/7, 1/7, 0)", "equivalent_wavevectors": 4, "frequency_cm-1": 34, "speed_km_per_s": 3.1, "lifetime_ps": 15, "percent_of_heat": 3.6}, {"branch": 1, "at": "q = (0, 0, 1/5)", "equivalent_wavevectors": 2, "frequency_cm-1": 22, "speed_km_per_s": 3.1, "lifetime_ps": 28, "percent_of_heat": 3.2}, {"branch": 1, "at": "q = (0, 1/7, 1/5)", "equivalent_wavevectors": 4, "frequency_cm-1": 31, "speed_km_per_s": 2.9, "lifetime_ps": 16, "percent_of_heat": 3.2}, {"branch": 3, "at": "q = (0, 0, 1/5)", "equivalent_wavevectors": 2, "frequency_cm-1": 34, "speed_km_per_s": 5.0, "lifetime_ps": 10, "percent_of_heat": 3.1}, {"branch": 2, "at": "q = (1/7, 0, 0)", "equivalent_wavevectors": 2, "frequency_cm-1": 25, "speed_km_per_s": 3.4, "lifetime_ps": 19, "percent_of_heat": 3.0}], "heat_capacity_weighted_anharmonic_linewidth_percent_of_frequency": 6.7, "cubic_forces_at_classical_thermal_displacements_percent_of_harmonic": 21, "four_phonon_percent_of_heat_carrying_phonons_scattering": 20, "tunnelling_percent_of_conductivity": 36}, "structure": {"cell": {"a": 6.486, "b": 6.131, "c": 10.15}, "sites": [["K", "4c", 0.1592, 0.25, 0.4653], ["Na", "8d", 0.0108, 0.0095, 0.769], ["Ga", "4c", 0.169, 0.25, 0.0103], ["O", "4a", 0, 0, 0], ["O", "4c", 0.2799, 0.25, 0.1753], ["O", "4c", 0.3289, 0.25, 0.8623]], "relaxed_in": "r²SCAN", "starting_structure": "a calculated one from the Materials Project"}, "ground_state": {"method": "r²SCAN", "program": "dft", "energy_above_hull_meV_per_atom": 0, "magnetic_order": "none"}, "notes_on_the_results": {"notes": ["The conductivity would be 19% higher without four-phonon scattering, and unchanged in the relaxation-time approximation.", "Our own correction for the longest sound waves, which phono3py's mesh samples poorly, gives 12% of the conductivity.", "The grains' walls are taken to scatter every phonon. The conductivity in grains includes 0.64 W/(m K) of tunnelling, which was calculated again with the walls' scattering added to the modes' widths. The values by axis within one grain include tunnelling.", "Tunnelling isn't calculated again for the mean values without four-phonon scattering and with one isotope of each element, but is held at 0.64 W/(m K).", "By the fitted force constants, the lowest optical mode at Γ is 46 cm⁻¹, moving the atoms mostly along b, with 64% of its kinetic energy on K, 22% on O (20% on O1) and 12% on Ga; and the lowest mode of the waves that double the cell, at q = (0, 0, 1/2), is 42 cm⁻¹, moving the atoms mostly along b, with 51% of its kinetic energy on K, 20% on Ga, 16% on O (16% on O1) and 13% on Na. A mode can be low because its atoms are heavy, so these shares needn't show which atom is held most loosely.", "At 300 K its phonons are strongly damped. Heat then also shifts their frequencies, which is left out, and can change the value by a third or more.", "A separate calculation of its harmonic spectrum, by frozen waves, found no imaginary mode at its own wavevectors."]}, "run_times": {"this_property": ["Drawing of randomly displaced supercells: 3 s on 4 vCPUs (AMD EPYC).", "r²SCAN single point, 46 runs: from 7 s (140 atoms, 1 k-point) to 39 s (140 atoms, 6 k-points) on 16 vCPUs (AMD EPYC), summing to 12 min.", "r²SCAN single point, 8 runs: from 26 s to 28 s (both of those: 84 atoms, 2 k-points) on 4 vCPUs (AMD EPYC), summing to 3.6 min.", "r²SCAN DFPT permittivity and Born charges with their ground state (28 atoms, 24 k-points, further k-points of its own for the field's response): 32 s on 16 vCPUs (AMD EPYC).", "phono3py and FourPhonon, phonon Boltzmann transport with three-phonon scattering and randomly sampled four-phonon processes, after a fit of force constants to given forces (28 atoms, 245 three-phonon q-points): 5.6 min on 16 vCPUs (AMD EPYC).", "Together these used 5.1 vCPU-hours."]}}